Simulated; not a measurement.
{"material": "Si₀.₉₀₆₂₅Ge₀.₀₆₂₅Sn₀.₀₃₁₂₅/Si₀.₇₈₁₂₅Ge₀.₂₁₈₇₅ on Si₀.₇₅Ge₀.₂₅(001)", "family": "junctions of silicon, germanium and tin", "design": {"substrate": "Si0.75Ge0.25", "face": "001", "first": "Si0.90625Ge0.0625Sn0.03125", "second": "Si0.78125Ge0.21875"}, "junction": "Si₀.₉₀₆₂₅Ge₀.₀₆₂₅Sn₀.₀₃₁₂₅/Si₀.₇₈₁₂₅Ge₀.₂₁₈₇₅ on Si₀.₇₅Ge₀.₂₅(001)", "substrate": "Si0.75Ge0.25", "face": "001", "method": "VASP. Each layer is strained to the substrate's lattice and relaxed in r²SCAN+rVV10. Its band edges are HSE06's, plus the shift that spin–orbit coupling gives the valence edge in r²SCAN. A superlattice of the two, relaxed in r²SCAN, lines them up. An alloy's conduction edge is the centre of its lowest unfolded valley. Its valence edge comes from the centre of its cell's three top levels, split again by the standard three-band formula, with its parents' calculated splitting under this strain and the cell's own strength of spin–orbit coupling.", "check_against_measurements": {"summary": "Against 19 measured junctions on (001), the barrier for holes missed by 0.10 eV on average, which passed narrowly. Most were measured by only one laboratory each, 17 have pure silicon as one side, and only three differ in tin, by up to 10%. The four barriers for electrons all join silicon to alloys with at most 35% germanium, so those in germanium-rich or tin alloys are unchecked, as are junctions of germanium with its tin alloys, the (110) face and the gaps.", "properties": {"barrier for holes": {"bar": "met", "least_change_taken_as_resolved": "0.2 eV"}, "barrier for electrons": {"bar": "missed, with only four measured junctions against the six needed, though those were 0.05 eV off on average", "least_change_taken_as_resolved": "0.2 eV"}}}, "limits": "The atoms are at rest and the interfaces abrupt. Each layer is taken as coherent and uniform, whether or not it could be grown so. This method's gaps are mostly too small, by up to about 0.3 eV in cubic III–V compounds, 0.5 in cubic II–VI ones and 0.9 in ZnO, so it can close a narrow gap that is really open. Against the centre of the top levels in cells of 256 atoms, in r²SCAN without spin–orbit coupling, an alloy's valence edge was mostly within 0.04 eV, but up to 0.12 too low in alloys of very unlike anions, whose highest, partly localised level lay up to 0.18 above it. The small cell also mixes the valleys, so the conduction edge can lie 0.3 eV above the cell's lowest level, and is then uncertain by about 0.1.", "definition": "A barrier is the step in energy that a carrier meets in passing from the first layer into the second, as the mean of the superlattice's two interfaces. For electrons it is the second layer's conduction edge less the first's, and for holes the first layer's valence edge less the second's.", "barriers_eV": {"HSE06": {"electrons": 0.062, "holes": -0.031}, "HSE06 with spin–orbit coupling": {"electrons": 0.062, "holes": -0.029}}, "alignment_as_calculated": "of type II, with electrons in the first layer and holes in the second, whose edges lie 0.96 eV apart, though its smaller barrier is near enough to zero for the method's error to change the type", "first_layer": {"material": "Si0.90625Ge0.0625Sn0.03125", "cell": "one special quasirandom structure of 32 atoms", "unstrained_a_by_Vegards_law_A": 5.48, "mean_strain_in_plane_percent": 0.11, "strain_along_growth_axis_percent": -0.19, "mean_tensile_stress_in_plane_GPa": 0.3, "mean_bond_lengths_A": {"Si–Ge": 2.394, "Si–Si": 2.36, "Si–Sn": 2.521}, "band_gap_eV": {"HSE06": 1.023, "HSE06 with spin–orbit coupling": 0.99}, "HSE06_valleys_above_conduction_edge_eV": {"Δ": [0.05, 0.05, 0.0], "X": [0.13, 0.15, 0.08], "L": [0.95, 0.95, 0.96, 0.95], "Γ": [2.07]}, "splitting_of_top_two_valence_bands_from_its_parents_under_this_strain_eV": 0.01, "small_cells_own_highest_level_above_the_valence_edge_eV": 0.003, "structure_before_relaxing": {"cell_A": [[7.758, 0.0, 0.0], [0.0, 7.758, 0.0], [0.0, 0.0, 10.949]], "symbols": ["Si", "Si", "Si", "Si", "Si", "Si", "Si", "Si", "Si", "Si", "Si", "Si", "Si", "Si", "Si", "Si", "Si", "Si", "Si", "Si", "Ge", "Si", "Si", "Si", "Si", "Sn", "Si", "Si", "Si", "Si", "Ge", "Si"], "positions_A": [[0.0, 0.0, 0.684], [1.94, 0.0, 2.053], [1.94, 1.94, 3.421], [0.0, 1.94, 4.79], [0.0, 0.0, 6.159], [1.94, 0.0, 7.527], [1.94, 1.94, 8.896], [0.0, 1.94, 10.264], [0.0, 3.879, 0.684], [1.94, 3.879, 2.053], [1.94, 5.819, 3.421], [0.0, 5.819, 4.79], [0.0, 3.879, 6.159], [1.94, 3.879, 7.527], [1.94, 5.819, 8.896], [0.0, 5.819, 10.264], [3.879, 0.0, 0.684], [5.819, 0.0, 2.053], [5.819, 1.94, 3.421], [3.879, 1.94, 4.79], [3.879, 0.0, 6.159], [5.819, 0.0, 7.527], [5.819, 1.94, 8.896], [3.879, 1.94, 10.264], [3.879, 3.879, 0.684], [5.819, 3.879, 2.053], [5.819, 5.819, 3.421], [3.879, 5.819, 4.79], [3.879, 3.879, 6.159], [5.819, 3.879, 7.527], [5.819, 5.819, 8.896], [3.879, 5.819, 10.264]]}, "structure_after_relaxing": {"cell_A": [[7.758, 0.0, 0.0], [0.0, 7.758, 0.0], [0.0, 0.0, 10.939]], "symbols": ["Si", "Si", "Si", "Si", "Si", "Si", "Si", "Si", "Si", "Si", "Si", "Si", "Si", "Si", "Si", "Si", "Si", "Si", "Si", "Si", "Ge", "Si", "Si", "Si", "Si", "Sn", "Si", "Si", "Si", "Si", "Ge", "Si"], "positions_A": [[0.006, 0.003, 0.693], [1.94, 0.003, 2.057], [1.937, 1.94, 3.411], [0.023, 1.922, 4.809], [0.021, 0.004, 6.176], [1.914, 0.001, 7.541], [1.936, 1.924, 8.865], [0.02, 1.924, 10.233], [0.119, 3.875, 0.59], [1.936, 3.875, 2.046], [1.937, 5.818, 3.412], [0.019, 5.837, 4.814], [0.003, 3.876, 6.149], [1.939, 3.879, 7.518], [1.936, 5.835, 8.866], [0.044, 5.835, 10.253], [3.873, 0.004, 0.692], [5.819, -0.0, 2.058], [5.823, 1.83, 3.511], [3.859, 1.944, 4.789], [3.856, 0.003, 6.177], [5.842, 0.023, 7.523], [5.822, 1.943, 8.891], [3.859, 1.92, 10.227], [3.76, 3.875, 0.589], [5.821, 3.88, 2.044], [5.823, 5.93, 3.512], [3.862, 5.815, 4.794], [3.877, 3.876, 6.148], [5.819, 3.856, 7.501], [5.822, 5.814, 8.895], [3.835, 5.838, 10.247]]}}, "second_layer": {"material": "Si0.78125Ge0.21875", "cell": "one special quasirandom structure of 32 atoms", "unstrained_a_by_Vegards_law_A": 5.48, "mean_strain_in_plane_percent": 0.11, "strain_along_growth_axis_percent": -0.28, "mean_tensile_stress_in_plane_GPa": 0.4, "mean_bond_lengths_A": {"Ge–Ge": 2.433, "Si–Ge": 2.391, "Si–Si": 2.358}, "band_gap_eV": {"HSE06": 1.054, "HSE06 with spin–orbit coupling": 1.023}, "HSE06_valleys_above_conduction_edge_eV": {"Δ": [0.04, 0.05, 0.0], "X": [0.14, 0.15, 0.09], "L": [0.82, 0.82, 0.82, 0.83], "Γ": [2.09]}, "splitting_of_top_two_valence_bands_from_its_parents_under_this_strain_eV": 0.01, "small_cells_own_highest_level_above_the_valence_edge_eV": 0.001, "structure_before_relaxing": {"cell_A": [[7.758, 0.0, 0.0], [0.0, 7.758, 0.0], [0.0, 0.0, 10.949]], "symbols": ["Si", "Si", "Si", "Si", "Si", "Si", "Si", "Si", "Si", "Si", "Ge", "Si", "Si", "Si", "Ge", "Si", "Si", "Si", "Si", "Si", "Si", "Si", "Si", "Ge", "Ge", "Si", "Si", "Si", "Ge", "Ge", "Ge", "Si"], "positions_A": [[0.0, 0.0, 0.684], [1.94, 0.0, 2.053], [1.94, 1.94, 3.421], [0.0, 1.94, 4.79], [0.0, 0.0, 6.159], [1.94, 0.0, 7.527], [1.94, 1.94, 8.896], [0.0, 1.94, 10.264], [0.0, 3.879, 0.684], [1.94, 3.879, 2.053], [1.94, 5.819, 3.421], [0.0, 5.819, 4.79], [0.0, 3.879, 6.159], [1.94, 3.879, 7.527], [1.94, 5.819, 8.896], [0.0, 5.819, 10.264], [3.879, 0.0, 0.684], [5.819, 0.0, 2.053], [5.819, 1.94, 3.421], [3.879, 1.94, 4.79], [3.879, 0.0, 6.159], [5.819, 0.0, 7.527], [5.819, 1.94, 8.896], [3.879, 1.94, 10.264], [3.879, 3.879, 0.684], [5.819, 3.879, 2.053], [5.819, 5.819, 3.421], [3.879, 5.819, 4.79], [3.879, 3.879, 6.159], [5.819, 3.879, 7.527], [5.819, 5.819, 8.896], [3.879, 5.819, 10.264]]}, "structure_after_relaxing": {"cell_A": [[7.758, 0.0, 0.0], [0.0, 7.758, 0.0], [0.0, 0.0, 10.929]], "symbols": ["Si", "Si", "Si", "Si", "Si", "Si", "Si", "Si", "Si", "Si", "Ge", "Si", "Si", "Si", "Ge", "Si", "Si", "Si", "Si", "Si", "Si", "Si", "Si", "Ge", "Ge", "Si", "Si", "Si", "Ge", "Ge", "Ge", "Si"], "positions_A": [[0.001, 0.009, 0.693], [1.932, 0.023, 2.035], [1.933, 1.929, 3.409], [0.003, 1.932, 4.771], [-0.003, 0.007, 6.137], [1.932, 0.02, 7.483], [1.907, 1.932, 8.857], [-0.0, 1.931, 10.25], [-0.004, 3.869, 0.689], [1.913, 3.855, 2.059], [1.93, 5.829, 3.416], [-0.02, 5.827, 4.801], [0.021, 3.874, 6.118], [1.912, 3.859, 7.508], [1.932, 5.826, 8.881], [0.004, 5.826, 10.297], [3.878, -0.013, 0.712], [5.826, -0.0, 2.055], [5.826, 1.932, 3.415], [3.877, 1.913, 4.746], [3.882, 0.012, 6.141], [5.827, 0.025, 7.489], [5.85, 1.909, 8.879], [3.878, 1.909, 10.222], [3.883, 3.892, 0.709], [5.846, 3.878, 2.08], [5.83, 5.825, 3.422], [3.9, 5.846, 4.777], [3.858, 3.87, 6.122], [5.848, 3.856, 7.516], [5.825, 5.854, 8.905], [3.874, 5.845, 10.273]]}}, "superlattice_before_relaxing": {"cell_A": [[7.758, 0.0, 0.0], [0.0, 7.758, 0.0], [0.0, 0.0, 32.803]], "symbols": ["Si", "Si", "Si", "Si", "Si", "Si", "Si", "Si", "Si", "Si", "Si", "Si", "Si", "Si", "Si", "Si", "Si", "Si", "Si", "Si", "Ge", "Si", "Si", "Si", "Si", "Sn", "Si", "Si", "Si", "Si", "Ge", "Si", "Si", "Si", "Si", "Si", "Si", "Si", "Si", "Si", "Si", "Si", "Si", "Si", "Si", "Sn", "Si", "Si", "Si", "Si", "Si", "Si", "Si", "Si", "Si", "Si", "Si", "Si", "Ge", "Si", "Si", "Si", "Ge", "Si", "Si", "Si", "Si", "Si", "Si", "Si", "Si", "Ge", "Ge", "Si", "Si", "Si", "Ge", "Ge", "Ge", "Si", "Si", "Si", "Si", "Si", "Si", "Si", "Ge", "Si", "Si", "Si", "Si", "Si", "Ge", "Si", "Si", "Si"], "positions_A": [[0.006, 0.003, 0.693], [1.94, 0.003, 2.057], [1.937, 1.94, 3.411], [0.023, 1.922, 4.809], [0.021, 0.004, 6.176], [1.914, 0.001, 7.541], [1.936, 1.924, 8.865], [0.02, 1.924, 10.233], [0.119, 3.875, 0.59], [1.936, 3.875, 2.046], [1.937, 5.818, 3.412], [0.019, 5.837, 4.814], [0.003, 3.876, 6.149], [1.939, 3.879, 7.518], [1.936, 5.835, 8.866], [0.044, 5.835, 10.253], [3.873, 0.004, 0.692], [5.819, 7.758, 2.058], [5.823, 1.83, 3.511], [3.859, 1.944, 4.789], [3.856, 0.003, 6.177], [5.842, 0.023, 7.523], [5.822, 1.943, 8.891], [3.859, 1.92, 10.227], [3.76, 3.875, 0.589], [5.821, 3.88, 2.044], [5.823, 5.93, 3.512], [3.862, 5.815, 4.794], [3.877, 3.876, 6.148], [5.819, 3.856, 7.501], [5.822, 5.814, 8.895], [3.835, 5.838, 10.247], [0.006, 0.003, 11.632], [1.94, 0.003, 12.996], [1.937, 1.94, 14.351], [0.023, 1.922, 15.748], [0.119, 3.875, 11.53], [1.936, 3.875, 12.986], [1.937, 5.818, 14.351], [0.019, 5.837, 15.754], [3.873, 0.004, 11.631], [5.819, 7.758, 12.997], [5.823, 1.83, 14.451], [3.859, 1.944, 15.728], [3.76, 3.875, 11.528], [5.821, 3.88, 12.983], [5.823, 5.93, 14.452], [3.862, 5.815, 15.734], [0.001, 0.009, 17.103], [1.932, 0.023, 18.444], [1.933, 1.929, 19.818], [0.003, 1.932, 21.18], [7.756, 0.007, 22.546], [1.932, 0.02, 23.893], [1.907, 1.932, 25.266], [7.758, 1.931, 26.659], [7.755, 3.869, 17.099], [1.913, 3.855, 18.468], [1.93, 5.829, 19.825], [7.739, 5.827, 21.211], [0.021, 3.874, 22.527], [1.912, 3.859, 23.917], [1.932, 5.826, 25.29], [0.004, 5.826, 26.706], [3.878, 7.745, 17.122], [5.826, 7.758, 18.464], [5.826, 1.932, 19.824], [3.877, 1.913, 21.155], [3.882, 0.012, 22.551], [5.827, 0.025, 23.898], [5.85, 1.909, 25.289], [3.878, 1.909, 26.631], [3.883, 3.892, 17.118], [5.846, 3.878, 18.489], [5.83, 5.825, 19.831], [3.9, 5.846, 21.186], [3.858, 3.87, 22.531], [5.848, 3.856, 23.926], [5.825, 5.854, 25.314], [3.874, 5.845, 26.682], [0.001, 0.009, 28.032], [1.932, 0.023, 29.373], [1.933, 1.929, 30.748], [0.003, 1.932, 32.109], [7.755, 3.869, 28.028], [1.913, 3.855, 29.398], [1.93, 5.829, 30.754], [7.739, 5.827, 32.14], [3.878, 7.745, 28.051], [5.826, 7.758, 29.393], [5.826, 1.932, 30.753], [3.877, 1.913, 32.084], [3.883, 3.892, 28.047], [5.846, 3.878, 29.418], [5.83, 5.825, 30.761], [3.9, 5.846, 32.116]]}, "superlattice_after_relaxing": {"cell_A": [[7.758, 0.0, 0.0], [0.0, 7.758, 0.0], [0.0, 0.0, 32.803]], "symbols": ["Si", "Si", "Si", "Si", "Si", "Si", "Si", "Si", "Si", "Si", "Si", "Si", "Si", "Si", "Si", "Si", "Si", "Si", "Si", "Si", "Ge", "Si", "Si", "Si", "Si", "Sn", "Si", "Si", "Si", "Si", "Ge", "Si", "Si", "Si", "Si", "Si", "Si", "Si", "Si", "Si", "Si", "Si", "Si", "Si", "Si", "Sn", "Si", "Si", "Si", "Si", "Si", "Si", "Si", "Si", "Si", "Si", "Si", "Si", "Ge", "Si", "Si", "Si", "Ge", "Si", "Si", "Si", "Si", "Si", "Si", "Si", "Si", "Ge", "Ge", "Si", "Si", "Si", "Ge", "Ge", "Ge", "Si", "Si", "Si", "Si", "Si", "Si", "Si", "Ge", "Si", "Si", "Si", "Si", "Si", "Ge", "Si", "Si", "Si"], "positions_A": [[-0.002, 0.003, 0.713], [1.942, -0.002, 2.059], [1.938, 1.942, 3.407], [0.026, 1.922, 4.813], [0.024, 0.004, 6.18], [1.914, 0.001, 7.546], [1.935, 1.925, 8.869], [0.02, 1.927, 10.236], [0.111, 3.873, 0.587], [1.936, 3.88, 2.038], [1.937, 5.816, 3.415], [0.019, 5.837, 4.819], [0.005, 3.876, 6.153], [1.939, 3.879, 7.523], [1.936, 5.834, 8.87], [0.045, 5.832, 10.257], [3.881, 0.001, 0.7], [5.816, 7.764, 2.078], [5.822, 1.831, 3.528], [3.855, 1.946, 4.794], [3.853, 0.004, 6.181], [5.842, 0.024, 7.526], [5.823, 1.944, 8.894], [3.859, 1.921, 10.229], [3.768, 3.876, 0.59], [5.821, 3.874, 2.056], [5.822, 5.928, 3.52], [3.862, 5.813, 4.799], [3.874, 3.876, 6.153], [5.819, 3.855, 7.502], [5.822, 5.814, 8.897], [3.834, 5.837, 10.251], [0.007, 0.004, 11.629], [1.937, 0.006, 12.993], [1.938, 1.932, 14.361], [0.015, 1.918, 15.75], [0.119, 3.875, 11.54], [1.94, 3.874, 12.997], [1.937, 5.826, 14.352], [0.022, 5.841, 15.754], [3.872, 0.004, 11.632], [5.821, 7.757, 12.992], [5.821, 1.821, 14.447], [3.865, 1.894, 15.734], [3.759, 3.875, 11.533], [5.817, 3.882, 12.992], [5.822, 5.939, 14.456], [3.858, 5.865, 15.738], [0.023, 0.003, 17.118], [1.936, 0.023, 18.467], [1.933, 1.936, 19.818], [0.002, 1.936, 21.174], [7.756, 0.007, 22.538], [1.931, 0.021, 23.888], [1.906, 1.932, 25.264], [7.755, 1.932, 26.656], [7.755, 3.876, 17.086], [1.916, 3.857, 18.456], [1.933, 5.823, 19.828], [7.737, 5.823, 21.205], [0.019, 3.874, 22.524], [1.911, 3.859, 23.914], [1.931, 5.826, 25.289], [0.001, 5.824, 26.706], [3.857, 7.76, 17.127], [5.824, 7.757, 18.45], [5.827, 1.933, 19.812], [3.879, 1.915, 21.149], [3.883, 0.013, 22.545], [5.828, 0.026, 23.893], [5.852, 1.909, 25.282], [3.882, 1.911, 26.625], [3.883, 3.878, 17.086], [5.844, 3.881, 18.474], [5.828, 5.826, 19.822], [3.903, 5.845, 21.185], [3.86, 3.869, 22.528], [5.849, 3.855, 23.922], [5.826, 5.853, 25.309], [3.877, 5.843, 26.679], [-0.007, 0.01, 28.026], [1.935, 0.026, 29.34], [1.936, 1.906, 30.728], [0.022, 1.909, 32.103], [7.753, 3.867, 28.03], [1.911, 3.853, 29.4], [1.931, 5.851, 30.726], [7.757, 5.846, 32.128], [3.886, 7.746, 28.041], [5.823, 7.759, 29.402], [5.822, 1.932, 30.772], [3.858, 1.915, 32.097], [3.883, 3.891, 28.05], [5.847, 3.876, 29.427], [5.827, 5.824, 30.772], [3.881, 5.84, 32.114]]}, "run_times": ["r²SCAN+rVV10 relaxation of a strained layer in VASP, 2 runs (32 atoms): 871 to 971 s each on 16 vCPUs (AMD EPYC, Intel Xeon).", "r²SCAN and HSE06 levels of a strained layer in VASP, 2 runs (32 atoms): 839 to 1,171 s each on 16 vCPUs (AMD EPYC).", "r²SCAN levels of a strained layer, without and with spin–orbit coupling, in VASP, 2 runs (32 atoms): 304 to 585 s each on 16 vCPUs (AMD EPYC).", "r²SCAN relaxation of the superlattice in VASP (96 atoms): 383 s on 60 vCPUs (Intel Xeon)."]}